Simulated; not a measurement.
{"formula": "Sc3Al3C2O5", "space_group": "P6_3/mmc", "property": "Raman spectrum", "method": {"name": "harmonic modes at Γ, from force constants, Born charges and Raman tensors by perturbation theory in r²SCAN, with Placzek's formula for a powder's areas at 532 nm and 300 K, off resonance", "program": "The DFT code, with our own scripts for the modes, their symmetries and their areas", "known_error": "In our tests on 40 insulators, half of 110 measured Raman lines were met within 1.4%, and nine in ten within 7%; the line of largest area was the one that is measured strongest in 8 of 10 crystals (whose spectra we took from memory), and no efficiency was set against a measured one."}, "notes": ["Strongest means of largest area. Widths aren't calculated, and a narrow line may stand taller.", "Only a few kinds of bond are examined in naming a mode's motion, so it may also stretch others.", "Wavevectors q are in the reciprocal axes of the conventional cell."], "caution": "Some of these results are doubtful; see the notes after them.", "structure": {"cell": {"a": 3.253, "c": 31.527}, "sites": [["Sc", "2a", 0, 0, 0], ["Sc", "4f", "1/3", "2/3", 0.1596], ["Al", "2b", 0, 0, 0.25], ["Al", "4f", "1/3", "2/3", 0.5692], ["C", "4f", "1/3", "2/3", 0.0464], ["O", "2c", "1/3", "2/3", 0.25], ["O", "4e", 0, 0, 0.1912], ["O", "4f", "1/3", "2/3", 0.6277]], "relaxed_in": "r²SCAN", "starting_structure": "a calculated one from the Materials Project"}, "values": {"lines_allowed_by_symmetry": 17, "strongest_line_cm-1": 762, "strongest_line_percent_of_area": 58, "strongest_line_efficiency_1e-9_per_cm_per_sr": 1200, "total_efficiency_1e-9_per_cm_per_sr": 2100, "lines": [{"frequency_cm-1": 60, "symmetry": "E2g", "area_percent_of_strongest": "<1", "kinetic_energy_and_motion": "Sc 45%, O 37%, Al 18%"}, {"frequency_cm-1": 118, "symmetry": "E1g", "area_percent_of_strongest": "<1", "kinetic_energy_and_motion": "Sc 68%, O 26%"}, {"frequency_cm-1": 196, "symmetry": "A1g", "area_percent_of_strongest": 10, "kinetic_energy_and_motion": "Sc 61%, O 22%"}, {"frequency_cm-1": 199, "symmetry": "E2g", "area_percent_of_strongest": 8, "kinetic_energy_and_motion": "Al 58%, O 21%, Sc 15%"}, {"frequency_cm-1": 214, "symmetry": "E1g", "area_percent_of_strongest": 4, "kinetic_energy_and_motion": "Al 70%, C 20%"}, {"frequency_cm-1": 216, "symmetry": "E2g", "area_percent_of_strongest": 11, "kinetic_energy_and_motion": "Al 61%, Sc 20%, C 16%"}, {"frequency_cm-1": 360, "symmetry": "E1g", "area_percent_of_strongest": 1, "kinetic_energy_and_motion": "O 75%, Sc 23%"}, {"frequency_cm-1": 365, "symmetry": "E2g", "area_percent_of_strongest": "<1", "kinetic_energy_and_motion": "O 74%, Sc 19%"}, {"frequency_cm-1": 374, "symmetry": "A1g", "area_percent_of_strongest": 11, "kinetic_energy_and_motion": "Al 52%, Sc 23%, C 19%"}, {"frequency_cm-1": 434, "symmetry": "E1g", "area_percent_of_strongest": 2, "kinetic_energy_and_motion": "O 99%"}, {"frequency_cm-1": 439, "symmetry": "E2g", "area_percent_of_strongest": 3, "kinetic_energy_and_motion": "O 91%"}, {"frequency_cm-1": 575, "symmetry": "E2g", "area_percent_of_strongest": "<1", "kinetic_energy_and_motion": "O 74%, Al 26%; stretches Al–O"}, {"frequency_cm-1": 646, "symmetry": "A1g", "area_percent_of_strongest": 9, "kinetic_energy_and_motion": "C 69%, O 23%"}, {"frequency_cm-1": 648, "symmetry": "E1g", "area_percent_of_strongest": 1, "kinetic_energy_and_motion": "C 77%, Al 23%"}, {"frequency_cm-1": 648, "symmetry": "E2g", "area_percent_of_strongest": 8, "kinetic_energy_and_motion": "C 77%, Al 23%"}, {"frequency_cm-1": 708, "symmetry": "A1g", "area_percent_of_strongest": 4, "kinetic_energy_and_motion": "O 88%; stretches Al–O"}, {"frequency_cm-1": 762, "symmetry": "A1g", "area_percent_of_strongest": 100, "kinetic_energy_and_motion": "O 59%, Al 27%; stretches Al–O"}], "optical_modes_by_where_symmetry_allows_them": {"Raman": "5A1g + 5E1g + 7E2g", "infrared": "7A2u + 7E1u", "neither Raman nor infrared": "7B1g + 6B2u + 6E2u"}, "mean_electronic_permittivity": 6.19}, "ground_state": {"method": "r²SCAN", "program": "dft", "energy_above_hull_meV_per_atom": 20, "magnetic_order": "none"}, "notes_on_the_results": {"notes": ["In the vibration at 762 cm⁻¹, with the largest move of an atom taken as 0.1 Å, the first-order changes of length include −0.01 to +0.15 Å for Al–O (1.84 to 1.88 Å long, and changing most at 1.84), −0.03 Å for Al–C (2.01 Å long), −0.06 to +0.01 Å for Sc–O (2.13 Å long) and +0.03 Å for Sc–C (2.38 Å long).", "For the three strongest lines, the sites with at least 15% of the kinetic energy are: O3 (59%) and Al2 (27%) in the A1g line at 762 cm⁻¹; Al2 (52%), Sc2 (23%) and C (19%) in the A1g line at 374 cm⁻¹; Al2 (54%), Sc2 (20%) and C (16%) in the E2g line at 216 cm⁻¹. An element's sites are numbered in the structure's order.", "With a least direct gap of only 1.37 eV in r²SCAN, the Raman strengths are rough, and in our test a gap of 1.2 eV gave ZnO the wrong strongest line. They grow fast as a gap narrows, so any error in the gap shows in them, and a laser of 2.33 eV that is near the real gap, or above it, gives other strengths, by resonance.", "Its harmonic spectrum, by frozen waves, has a mode of 67i cm⁻¹ at q = (1/4, 1/4, 0), so the crystal may distort at 0 K, and all of this is for the undistorted structure.", "The remaining notes are on the crystal's structure and ground state.", "At its size, the gap in r²SCAN is typically 20 to 40% too narrow, by our tests, and can be under half the real one."]}, "run_times": {"this_property": ["r²SCAN DFPT Γ-point phonons, permittivity and Born charges with their ground state (26 atoms, 100 k-points, 392-point k-mesh for the density and further k-points of its own for the field's response): 3.3 min on 16 vCPUs (Intel Xeon).", "r²SCAN DFPT Raman tensors and χ⁽²⁾ with their ground state (26 atoms, 49 k-points, 512-point k-mesh for the density and further k-points of its own for the field's response): 11 min on 16 vCPUs (Intel Xeon).", "Together these used 3.9 vCPU-hours."]}}